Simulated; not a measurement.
{"formula": "LiMn2F6", "space_group": "C2", "property": "band gap", "method": {"name": "HSE06, without phonons or spin–orbit coupling", "program": "dft", "known_error": "In our tests on 44 magnetic insulators of 3d metals, HSE06 missed the measured gap, mostly an edge of absorption, by 0.7 eV on average, and was usually too wide."}, "notes": ["The least direct gap is taken within one spin.", "Coordinates of k are in the reciprocal axes of the conventional cell.", "The remaining notes are on the crystal's structure and ground state.", "r²SCAN+U can choose the wrong magnetic order, or give one to a crystal that really has none."], "caution": "The crystal's structure or ground state is in some doubt; see the notes after the results.", "structure": {"cell": {"a": 5.553, "b": 8.82, "c": 4.418, "beta": 92.01}, "sites": [["Li", "2a", 0, 0, 0], ["Mn", "2b", 0, 0.3087, 0.5], ["Mn", "2b", 0, 0.657, 0.5], ["F", "4c", 0.137, 0.5018, 0.2725], ["F", "4c", 0.1455, 0.8091, 0.2731], ["F", "4c", 0.1694, 0.1504, 0.2458]], "relaxed_in": "r²SCAN+U (U = 1.7 eV on Mn)", "starting_structure": "a calculated one from the Materials Project"}, "values": {"band_gap_eV": 2.49, "gap_type": "indirect", "valence_top_at": "zone-boundary point k = (0, 0, 0.5)", "conduction_bottom_at": "zone-boundary point k = (0, 1, 0.5)", "least_direct_gap_eV": 2.69, "least_direct_gap_at": "zone-boundary point k = (0.5, 0.5, −0.5)", "sizes_of_the_largest_moments_within_atomic_spheres_μB": {"Mn": 4.2}}, "ground_state": {"method": "r²SCAN+U", "program": "dft", "energy_above_hull_meV_per_atom": 73, "band_gap_eV": 1.04, "magnetic_order": "ferromagnetic", "kind_of_order_is_decided_in_this_method": false}, "notes_on_the_results": {"notes": ["Both edges belong to the majority spin.", "The remaining notes are on the crystal's structure and ground state.", "Another structure of this formula, one from the Materials Project in space group P321, lies 65 meV per atom below the crystal.", "The magnetic order is undecided, since the lowest states are too close to rank with confidence.", "The gap depends on the order: in r²SCAN+U and on the same k-points, another state, with opposed spins and no net moment, has a gap that is 0.18 eV wider."]}, "run_times": {"this_property": ["HSE06 single point with band energies (9 atoms, 64 k-points, bands at 2 k-points, spin-polarised): 40 s on 16 vCPUs (Intel Xeon)."]}}